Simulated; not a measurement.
{"material": "amorphous Y₀.₆Si₀.₄O₁.₂₄N₀.₃₁ on 4H-SiC", "family": "amorphous insulators on GaN and silicon carbide", "design": {"channel": "4H-SiC", "host": "Y", "guest": "Si", "share": 0.4, "nitrogen": 0.2}, "what": "one periodic stack of amorphous Y₀.₆Si₀.₄O₁.₂₄N₀.₃₁ and 4H-SiC(0001), with two interfaces", "formula": "Y24C120H24N14O59Si136", "method": "Quenched from the melt with the learned potential PET-MAD, and partly relaxed in r²SCAN with the channel's inner planes held. The barriers use this stack's line-up, HSE06 edges for the channel, and dielectric-dependent PBE0 edges for the vibrating glass. The channel is two mirrored halves, whose backs are capped with hydrogen and face each other across a gap.", "check_against_measurements": {"summary": "Barriers for holes were compared with 18 photoemission values from three groups, mostly of simple oxides on GaN. A change of insulator within one group's values was 0.63 eV off, against 1.03 eV for predicting no change, but among the metal oxides alone it was hardly better than predicting no change. Barriers for electrons failed the same check (1.6 eV off, no better than no change), and oxynitrides, the interface's own dipole and the other properties are unchecked.", "properties": {"barrier for holes": {"bar": "missed, with an error in a change of 0.63 eV, where 0.5 was allowed and predicting no change gives 1.03", "least_change_taken_as_resolved": "0.65 eV"}}, "failed": {"barrier for electrons": "an error in a change of 1.63 eV, against a bar of 0.50 and 1.60 for predicting no change"}}, "known_limit": "Against 12 measured cases on GaN and SiC, ten of this method's conduction edges were within about 0.8 eV, as often high as low. MgO's was about 3 eV too low, and that of an oxide of Al and Ti 1.5 eV too high. So a change in the barrier for electrons between insulators was no better than predicting none.", "caveats": ["By our own rule, a cell is partly crystallised if its cations' strongest Bragg peak is over half a perfect crystal's. Glassy ones have 0.15 to 0.4 of it, and some lie between.", "The hybrid's gaps of these glasses can miss those of real films by about 2 eV either way. Silica's is 9.9 eV against a measured 8.9 (Afanas'ev and Stesmans, 2000), and MgO's barriers on GaN are 2.3 eV for holes and 0.1 for electrons, against a measured 1.2 and 2.8 (Supardan and colleagues, 2019)."], "quench_ps": 13.8, "partly_crystallised": false, "strongest_bragg_peak_of_the_cations": 0.22, "barriers_ev": {"electrons": 0.929, "holes": 1.426}, "r2scan_gap_at_one_k_point_ev": 0.921, "largest_force_left_ev_angstrom": 0.105, "structure_from_learned_potential": {"lattice_angstrom": [[9.228, 5.328, 0.0], [-9.228, 5.328, 0.0], [0.0, 0.0, 45.69]], "sites_fractional": [["Si", 0.0049, 0.5086, 0.5997], ["Si", 0.1712, 0.8405, 0.5985], ["Si", 0.9941, 0.0008, 0.5992], ["Si", 0.1659, 0.336, 0.5913], ["Si", 0.3342, 0.6709, 0.5978], ["Si", 0.3311, 0.1666, 0.6018], ["Si", 0.5001, 0.5025, 0.5991], ["Si", 0.6638, 0.8339, 0.6001], ["Si", 0.5024, 0.0052, 0.5995], ["Si", 0.6687, 0.3373, 0.5999], ["Si", 0.8359, 0.6763, 0.6028], ["Si", 0.8341, 0.1689, 0.6021], ["C", 0.1684, 0.6722, 0.5851], ["C", 0.3365, 0.0063, 0.5856], ["C", 0.165, 0.1676, 0.5863], ["C", 0.3336, 0.5027, 0.5847], ["C", 0.4993, 0.8367, 0.5857], ["C", 0.4978, 0.3334, 0.5869], ["C", 0.6669, 0.6679, 0.5861], ["C", 0.8306, 0.0029, 0.5862], ["C", 0.67, 0.1706, 0.5865], ["C", 0.8364, 0.5069, 0.5876], ["C", 0.0019, 0.838, 0.5861], ["C", 0.999, 0.3373, 0.5863], ["Si", 0.1667, 0.6681, 0.5442], ["Si", 0.3343, 0.0015, 0.5446], ["Si", 0.1665, 0.1658, 0.544], ["Si", 0.3341, 0.5009, 0.5433], ["Si", 0.5, 0.8343, 0.5446], ["Si", 0.4999, 0.3328, 0.5452], ["Si", 0.6675, 0.6669, 0.545], ["Si", 0.8321, 0.0001, 0.545], ["Si", 0.6672, 0.1669, 0.5451], ["Si", 0.8338, 0.502, 0.5455], ["Si", 0.9995, 0.8334, 0.5449], ["Si", 0.9986, 0.3336, 0.544], ["C", 0.1667, 0.5, 0.531], ["C", 0.3333, 0.8333, 0.531], ["C", 0.1667, 1.0, 0.531], ["C", 0.3333, 0.3333, 0.531], ["C", 0.5, 0.6667, 0.531], ["C", 0.5, 0.1667, 0.531], ["C", 0.6667, 0.5, 0.531], ["C", 0.8333, 0.8333, 0.531], ["C", 0.6667, 1.0, 0.531], ["C", 0.8333, 0.3333, 0.531], ["C", 0.0, 0.6667, 0.531], ["C", 0.0, 0.1667, 0.531], ["Si", 0.1667, 0.5, 0.4896], ["Si", 0.3333, 0.8333, 0.4896], ["Si", 0.1667, 1.0, 0.4896], ["Si", 0.3333, 0.3333, 0.4896], ["Si", 0.5, 0.6667, 0.4896], ["Si", 0.5, 0.1667, 0.4896], ["Si", 0.6667, 0.5, 0.4896], ["Si", 0.8333, 0.8333, 0.4896], ["Si", 0.6667, 1.0, 0.4896], ["Si", 0.8333, 0.3333, 0.4896], ["Si", 0.0, 0.6667, 0.4896], ["Si", 0.0, 0.1667, 0.4896], ["C", 0.1667, 0.6667, 0.4758], ["C", 0.3333, 0.0, 0.4758], ["C", 0.1667, 0.1667, 0.4758], ["C", 0.3333, 0.5, 0.4758], ["C", 0.5, 0.8333, 0.4758], ["C", 0.5, 0.3333, 0.4758], ["C", 0.6667, 0.6667, 0.4758], ["C", 0.8333, 0.0, 0.4758], ["C", 0.6667, 0.1667, 0.4758], ["C", 0.8333, 0.5, 0.4758], ["C", 0.0, 0.8333, 0.4758], ["C", 0.0, 0.3333, 0.4758], ["Si", 0.1667, 0.6667, 0.4345], ["Si", 0.3333, 0.0, 0.4345], ["Si", 0.1667, 0.1667, 0.4345], ["Si", 0.3333, 0.5, 0.4345], ["Si", 0.5, 0.8333, 0.4345], ["Si", 0.5, 0.3333, 0.4345], ["Si", 0.6667, 0.6667, 0.4345], ["Si", 0.8333, 0.0, 0.4345], ["Si", 0.6667, 0.1667, 0.4345], ["Si", 0.8333, 0.5, 0.4345], ["Si", 0.0, 0.8333, 0.4345], ["Si", 0.0, 0.3333, 0.4345], ["C", 1.0, 0.5, 0.4208], ["C", 0.1667, 0.8333, 0.4208], ["C", 0.0, 0.0, 0.4208], ["C", 0.1667, 0.3333, 0.4208], ["C", 0.3333, 0.6667, 0.4208], ["C", 0.3333, 0.1667, 0.4208], ["C", 0.5, 0.5, 0.4208], ["C", 0.6667, 0.8333, 0.4208], ["C", 0.5, 1.0, 0.4208], ["C", 0.6667, 0.3333, 0.4208], ["C", 0.8333, 0.6667, 0.4208], ["C", 0.8333, 0.1667, 0.4208], ["Si", 1.0, 0.5, 0.3794], ["Si", 0.1667, 0.8333, 0.3794], ["Si", 0.0, 0.0, 0.3794], ["Si", 0.1667, 0.3333, 0.3794], ["Si", 0.3333, 0.6667, 0.3794], ["Si", 0.3333, 0.1667, 0.3794], ["Si", 0.5, 0.5, 0.3794], ["Si", 0.6667, 0.8333, 0.3794], ["Si", 0.5, 1.0, 0.3794], ["Si", 0.6667, 0.3333, 0.3794], ["Si", 0.8333, 0.6667, 0.3794], ["Si", 0.8333, 0.1667, 0.3794], ["C", 0.1667, 0.6667, 0.3656], ["C", 0.3333, 0.0, 0.3656], ["C", 0.1667, 0.1667, 0.3656], ["C", 0.3333, 0.5, 0.3656], ["C", 0.5, 0.8333, 0.3656], ["C", 0.5, 0.3333, 0.3656], ["C", 0.6667, 0.6667, 0.3656], ["C", 0.8333, 0.0, 0.3656], ["C", 0.6667, 0.1667, 0.3656], ["C", 0.8333, 0.5, 0.3656], ["C", 0.0, 0.8333, 0.3656], ["C", 0.0, 0.3333, 0.3656], ["H", 0.1667, 0.6667, 0.3421], ["H", 0.3333, 0.0, 0.3421], ["H", 0.1667, 0.1667, 0.3421], ["H", 0.3333, 0.5, 0.3421], ["H", 0.5, 0.8333, 0.3421], ["H", 0.5, 0.3333, 0.3421], ["H", 0.6667, 0.6667, 0.3421], ["H", 0.8333, 0.0, 0.3421], ["H", 0.6667, 0.1667, 0.3421], ["H", 0.8333, 0.5, 0.3421], ["H", 0.0, 0.8333, 0.3421], ["H", 0.0, 0.3333, 0.3421], ["Si", 0.0036, 0.5047, 0.0006], ["Si", 0.1637, 0.8332, 0.0003], ["Si", 0.9999, 0.0026, 0.0011], ["Si", 0.165, 0.3308, 0.0016], ["Si", 0.3368, 0.6735, 0.9995], ["Si", 0.3306, 0.164, 0.9983], ["Si", 0.4973, 0.4991, 0.9984], ["Si", 0.6719, 0.8305, 0.9975], ["Si", 0.4971, 0.9986, 0.0007], ["Si", 0.6647, 0.3288, 0.0006], ["Si", 0.8277, 0.6606, 0.9991], ["Si", 0.8307, 0.1662, 0.9974], ["C", 0.1686, 0.6694, 0.0141], ["C", 0.3312, 0.9999, 0.014], ["C", 0.1673, 0.1664, 0.0146], ["C", 0.332, 0.501, 0.0128], ["C", 0.5047, 0.8349, 0.0132], ["C", 0.4985, 0.3323, 0.0124], ["C", 0.6637, 0.6623, 0.0133], ["C", 0.8333, 0.0019, 0.0129], ["C", 0.6655, 0.1648, 0.0138], ["C", 0.8324, 0.4975, 0.0134], ["C", 0.9947, 0.8313, 0.013], ["C", 0.9985, 0.3334, 0.0128], ["Si", 0.1674, 0.6674, 0.0552], ["Si", 0.333, 0.0003, 0.055], ["Si", 0.1669, 0.1664, 0.0555], ["Si", 0.3335, 0.5006, 0.0548], ["Si", 0.5012, 0.8336, 0.0546], ["Si", 0.4996, 0.3331, 0.0545], ["Si", 0.666, 0.666, 0.0546], ["Si", 0.8329, 0.0005, 0.0545], ["Si", 0.6666, 0.1661, 0.055], ["Si", 0.833, 0.4997, 0.0551], ["Si", 0.9986, 0.8328, 0.0548], ["Si", 0.9993, 0.3329, 0.0548], ["C", 0.1667, 0.5, 0.0688], ["C", 0.3333, 0.8333, 0.0688], ["C", 0.1667, 1.0, 0.0688], ["C", 0.3333, 0.3333, 0.0688], ["C", 0.5, 0.6667, 0.0688], ["C", 0.5, 0.1667, 0.0688], ["C", 0.6667, 0.5, 0.0688], ["C", 0.8333, 0.8333, 0.0688], ["C", 0.6667, 1.0, 0.0688], ["C", 0.8333, 0.3333, 0.0688], ["C", 0.0, 0.6667, 0.0688], ["C", 0.0, 0.1667, 0.0688], ["Si", 0.1667, 0.5, 0.1102], ["Si", 0.3333, 0.8333, 0.1102], ["Si", 0.1667, 1.0, 0.1102], ["Si", 0.3333, 0.3333, 0.1102], ["Si", 0.5, 0.6667, 0.1102], ["Si", 0.5, 0.1667, 0.1102], ["Si", 0.6667, 0.5, 0.1102], ["Si", 0.8333, 0.8333, 0.1102], ["Si", 0.6667, 1.0, 0.1102], ["Si", 0.8333, 0.3333, 0.1102], ["Si", 0.0, 0.6667, 0.1102], ["Si", 0.0, 0.1667, 0.1102], ["C", 0.1667, 0.6667, 0.124], ["C", 0.3333, 0.0, 0.124], ["C", 0.1667, 0.1667, 0.124], ["C", 0.3333, 0.5, 0.124], ["C", 0.5, 0.8333, 0.124], ["C", 0.5, 0.3333, 0.124], ["C", 0.6667, 0.6667, 0.124], ["C", 0.8333, 0.0, 0.124], ["C", 0.6667, 0.1667, 0.124], ["C", 0.8333, 0.5, 0.124], ["C", 0.0, 0.8333, 0.124], ["C", 0.0, 0.3333, 0.124], ["Si", 0.1667, 0.6667, 0.1653], ["Si", 0.3333, 0.0, 0.1653], ["Si", 0.1667, 0.1667, 0.1653], ["Si", 0.3333, 0.5, 0.1653], ["Si", 0.5, 0.8333, 0.1653], ["Si", 0.5, 0.3333, 0.1653], ["Si", 0.6667, 0.6667, 0.1653], ["Si", 0.8333, 0.0, 0.1653], ["Si", 0.6667, 0.1667, 0.1653], ["Si", 0.8333, 0.5, 0.1653], ["Si", 0.0, 0.8333, 0.1653], ["Si", 0.0, 0.3333, 0.1653], ["C", 1.0, 0.5, 0.179], ["C", 0.1667, 0.8333, 0.179], ["C", 0.0, 0.0, 0.179], ["C", 0.1667, 0.3333, 0.179], ["C", 0.3333, 0.6667, 0.179], ["C", 0.3333, 0.1667, 0.179], ["C", 0.5, 0.5, 0.179], ["C", 0.6667, 0.8333, 0.179], ["C", 0.5, 1.0, 0.179], ["C", 0.6667, 0.3333, 0.179], ["C", 0.8333, 0.6667, 0.179], ["C", 0.8333, 0.1667, 0.179], ["Si", 1.0, 0.5, 0.2204], ["Si", 0.1667, 0.8333, 0.2204], ["Si", 0.0, 0.0, 0.2204], ["Si", 0.1667, 0.3333, 0.2204], ["Si", 0.3333, 0.6667, 0.2204], ["Si", 0.3333, 0.1667, 0.2204], ["Si", 0.5, 0.5, 0.2204], ["Si", 0.6667, 0.8333, 0.2204], ["Si", 0.5, 1.0, 0.2204], ["Si", 0.6667, 0.3333, 0.2204], ["Si", 0.8333, 0.6667, 0.2204], ["Si", 0.8333, 0.1667, 0.2204], ["C", 0.1667, 0.6667, 0.2342], ["C", 0.3333, 0.0, 0.2342], ["C", 0.1667, 0.1667, 0.2342], ["C", 0.3333, 0.5, 0.2342], ["C", 0.5, 0.8333, 0.2342], ["C", 0.5, 0.3333, 0.2342], ["C", 0.6667, 0.6667, 0.2342], ["C", 0.8333, 0.0, 0.2342], ["C", 0.6667, 0.1667, 0.2342], ["C", 0.8333, 0.5, 0.2342], ["C", 0.0, 0.8333, 0.2342], ["C", 0.0, 0.3333, 0.2342], ["H", 0.1667, 0.6667, 0.2577], ["H", 0.3333, 0.0, 0.2577], ["H", 0.1667, 0.1667, 0.2577], ["H", 0.3333, 0.5, 0.2577], ["H", 0.5, 0.8333, 0.2577], ["H", 0.5, 0.3333, 0.2577], ["H", 0.6667, 0.6667, 0.2577], ["H", 0.8333, 0.0, 0.2577], ["H", 0.6667, 0.1667, 0.2577], ["H", 0.8333, 0.5, 0.2577], ["H", 0.0, 0.8333, 0.2577], ["H", 0.0, 0.3333, 0.2577], ["O", 0.8412, 0.4176, 0.9221], ["O", 0.6587, 0.1541, 0.9157], ["Y", 0.3126, 0.9682, 0.9363], ["Si", 0.1806, 0.5576, 0.6537], ["N", 0.014, 0.1707, 0.7192], ["N", 0.7282, 0.4632, 0.7978], ["Y", 0.9154, 0.2641, 0.6812], ["Y", 0.4121, 0.0981, 0.8132], ["Y", 0.6459, 0.2272, 0.8725], ["Si", 0.9315, 0.8625, 0.6576], ["Si", 0.66, 0.4694, 0.832], ["O", 0.5509, 0.0073, 0.7541], ["Y", 0.4536, 0.1695, 0.7264], ["O", 0.5048, 0.8852, 0.6841], ["O", 0.889, 0.2759, 0.8629], ["N", 0.6959, 0.8278, 0.9609], ["O", 0.6653, 0.3201, 0.9636], ["N", 0.1463, 0.1759, 0.9124], ["O", 0.1568, 0.8313, 0.965], ["O", 0.7503, 0.6594, 0.8994], ["O", 0.4607, 0.7907, 0.851], ["Y", 0.6193, 0.9446, 0.935], ["O", 0.7887, 0.4725, 0.8529], ["O", 0.5073, 0.3199, 0.8392], ["Si", 0.2333, 0.9888, 0.6569], ["Si", 0.0123, 0.2852, 0.7476], ["Si", 0.0324, 0.9644, 0.8317], ["O", 0.7521, 0.9221, 0.8976], ["O", 0.672, 0.3684, 0.74], ["N", 0.6344, 0.1878, 0.6855], ["O", 0.8527, 0.4464, 0.6811], ["N", 0.3034, 0.15, 0.639], ["O", 0.1663, 0.3127, 0.9647], ["Y", 0.8633, 0.3573, 0.8146], ["Y", 0.6007, 0.7101, 0.8743], ["Si", 0.3711, 0.7419, 0.6987], ["O", 0.4787, 0.5013, 0.6342], ["O", 0.3224, 0.6513, 0.6333], ["N", 0.906, 0.2304, 0.7777], ["Y", 0.629, 0.6704, 0.6661], ["Y", 0.1125, 0.2619, 0.8077], ["Si", 0.1652, 0.1669, 0.9486], ["N", 0.1094, 0.4723, 0.8175], ["O", 0.6494, 0.8258, 0.6347], ["O", 0.4365, 0.7272, 0.7757], ["O", 0.4083, 0.5193, 0.8937], ["O", 0.851, 0.185, 0.6371], ["N", 0.8407, 0.7041, 0.6395], ["Y", 0.2768, 0.6963, 0.8159], ["Y", 0.3956, 0.5273, 0.7448], ["O", 0.8277, 0.8511, 0.6853], ["O", 0.0238, 0.9406, 0.8674], ["Y", 0.9524, 0.109, 0.8793], ["O", 0.3538, 0.0083, 0.6819], ["O", 0.9696, 0.8011, 0.8194], ["O", 0.0222, 0.6969, 0.9159], ["O", 0.9868, 0.0005, 0.6349], ["Y", 0.3061, 0.5098, 0.9372], ["Y", 0.8883, 0.5263, 0.7254], ["O", 0.2145, 0.6634, 0.6818], ["Si", 0.6829, 0.3555, 0.6704], ["O", 0.6485, 0.1477, 0.8185], ["O", 0.4354, 0.6305, 0.7002], ["N", 0.8174, 0.1698, 0.9601], ["Y", 0.7939, 0.7118, 0.7867], ["Y", 0.9642, 0.7054, 0.8699], ["Si", 0.1903, 0.2143, 0.7327], ["O", 0.8187, 0.6434, 0.9632], ["O", 0.085, 0.9249, 0.6769], ["O", 0.316, 0.8826, 0.7858], ["Y", 0.6403, 0.477, 0.9316], ["Y", 0.1163, 0.463, 0.8674], ["O", 0.0354, 0.5205, 0.6351], ["O", 0.4857, 0.9981, 0.9647], ["O", 0.418, 0.0188, 0.8606], ["O", 0.6535, 0.6194, 0.8343], ["Si", 0.0084, 0.5527, 0.9307], ["O", 0.9993, 0.4059, 0.7276], ["N", 0.3101, 0.1559, 0.9607], ["O", 0.1884, 0.8533, 0.6342], ["O", 0.4084, 0.8572, 0.9054], ["O", 0.3245, 0.7754, 0.7305], ["O", 0.3449, 0.6842, 0.9638], ["O", 0.7966, 0.8918, 0.7646], ["O", 0.9083, 0.7144, 0.746], ["Si", 0.3632, 0.8476, 0.8709], ["O", 0.1804, 0.0591, 0.74], ["O", 0.5931, 0.4356, 0.6798], ["N", 0.1899, 0.7271, 0.8596], ["O", 0.1614, 0.29, 0.8553], ["O", 0.4604, 0.2414, 0.7741], ["Si", 0.4101, 0.8531, 0.7611], ["O", 0.1912, 0.0837, 0.8192], ["Y", 0.9446, 0.9223, 0.7282], ["Y", 0.866, 0.83, 0.9349], ["Si", 0.5144, 0.0309, 0.6703], ["O", 0.9261, 0.0355, 0.8256], ["O", 0.6718, 0.3399, 0.635], ["Si", 0.6074, 0.3979, 0.7702], ["O", 0.0175, 0.0246, 0.9642], ["O", 0.1204, 0.5119, 0.9148], ["O", 0.4868, 0.4938, 0.962], ["O", 0.5307, 0.3091, 0.8995], ["O", 0.1587, 0.4007, 0.6634], ["O", 0.5037, 0.0118, 0.6351], ["O", 0.0149, 0.5198, 0.9649], ["Si", 0.7556, 0.2627, 0.9423], ["Y", 0.3422, 0.3425, 0.668], ["N", 0.1885, 0.3321, 0.7597], ["Y", 0.3373, 0.2895, 0.8801], ["Y", 0.7209, 0.0231, 0.7875], ["N", 0.3499, 0.3116, 0.7151], ["O", 0.5781, 0.5332, 0.7641]]}, "structure_after_r2scan": {"lattice_angstrom": [[9.228, 5.328, 0.0], [-9.228, 5.328, 0.0], [0.0, 0.0, 45.69]], "sites_fractional": [["Si", 0.0039, 0.5062, 0.5997], ["Si", 0.1705, 0.8378, 0.5986], ["Si", 0.9935, 0.9989, 0.5995], ["Si", 0.1652, 0.3343, 0.592], ["Si", 0.3332, 0.6685, 0.5981], ["Si", 0.3306, 0.1642, 0.6021], ["Si", 0.4995, 0.4999, 0.5994], ["Si", 0.663, 0.8321, 0.6006], ["Si", 0.5015, 0.0023, 0.5997], ["Si", 0.6681, 0.3348, 0.6002], ["Si", 0.8356, 0.6739, 0.603], ["Si", 0.8335, 0.1668, 0.6022], ["C", 0.1677, 0.67, 0.5852], ["C", 0.3359, 0.0037, 0.5858], ["C", 0.1646, 0.1662, 0.5866], ["C", 0.3333, 0.5009, 0.5849], ["C", 0.4987, 0.8346, 0.5859], ["C", 0.498, 0.3316, 0.5872], ["C", 0.6664, 0.6664, 0.5864], ["C", 0.8301, 0.0007, 0.5864], ["C", 0.6688, 0.1685, 0.5867], ["C", 0.8354, 0.5043, 0.5878], ["C", 0.0018, 0.8364, 0.5863], ["C", 0.9985, 0.3355, 0.5863], ["Si", 0.1667, 0.6679, 0.5443], ["Si", 0.3344, 0.0013, 0.5448], ["Si", 0.1664, 0.1659, 0.5442], ["Si", 0.3339, 0.5005, 0.5435], ["Si", 0.4998, 0.8339, 0.5447], ["Si", 0.4998, 0.3323, 0.5453], ["Si", 0.6674, 0.6665, 0.5453], ["Si", 0.8318, 0.9995, 0.5452], ["Si", 0.667, 0.1664, 0.5453], ["Si", 0.8338, 0.5016, 0.5456], ["Si", 0.9994, 0.8331, 0.5451], ["Si", 0.9987, 0.3332, 0.5441], ["C", 0.1667, 0.5, 0.531], ["C", 0.3333, 0.8333, 0.531], ["C", 0.1667, 1.0, 0.531], ["C", 0.3333, 0.3333, 0.531], ["C", 0.5, 0.6667, 0.531], ["C", 0.5, 0.1667, 0.531], ["C", 0.6667, 0.5, 0.531], ["C", 0.8333, 0.8333, 0.531], ["C", 0.6667, 1.0, 0.531], ["C", 0.8333, 0.3333, 0.531], ["C", 0.0, 0.6667, 0.531], ["C", 0.0, 0.1667, 0.531], ["Si", 0.1667, 0.5, 0.4896], ["Si", 0.3333, 0.8333, 0.4896], ["Si", 0.1667, 1.0, 0.4896], ["Si", 0.3333, 0.3333, 0.4896], ["Si", 0.5, 0.6667, 0.4896], ["Si", 0.5, 0.1667, 0.4896], ["Si", 0.6667, 0.5, 0.4896], ["Si", 0.8333, 0.8333, 0.4896], ["Si", 0.6667, 1.0, 0.4896], ["Si", 0.8333, 0.3333, 0.4896], ["Si", 0.0, 0.6667, 0.4896], ["Si", 0.0, 0.1667, 0.4896], ["C", 0.1667, 0.6667, 0.4758], ["C", 0.3333, 0.0, 0.4758], ["C", 0.1667, 0.1667, 0.4758], ["C", 0.3333, 0.5, 0.4758], ["C", 0.5, 0.8333, 0.4758], ["C", 0.5, 0.3333, 0.4758], ["C", 0.6667, 0.6667, 0.4758], ["C", 0.8333, 0.0, 0.4758], ["C", 0.6667, 0.1667, 0.4758], ["C", 0.8333, 0.5, 0.4758], ["C", 0.0, 0.8333, 0.4758], ["C", 0.0, 0.3333, 0.4758], ["Si", 0.1667, 0.6667, 0.4345], ["Si", 0.3333, 0.0, 0.4345], ["Si", 0.1667, 0.1667, 0.4345], ["Si", 0.3333, 0.5, 0.4345], ["Si", 0.5, 0.8333, 0.4345], ["Si", 0.5, 0.3333, 0.4345], ["Si", 0.6667, 0.6667, 0.4345], ["Si", 0.8333, 0.0, 0.4345], ["Si", 0.6667, 0.1667, 0.4345], ["Si", 0.8333, 0.5, 0.4345], ["Si", 0.0, 0.8333, 0.4345], ["Si", 0.0, 0.3333, 0.4345], ["C", 1.0, 0.5, 0.4208], ["C", 0.1667, 0.8333, 0.4208], ["C", 0.0, 0.0, 0.4208], ["C", 0.1667, 0.3333, 0.4208], ["C", 0.3333, 0.6667, 0.4208], ["C", 0.3333, 0.1667, 0.4208], ["C", 0.5, 0.5, 0.4208], ["C", 0.6667, 0.8333, 0.4208], ["C", 0.5, 1.0, 0.4208], ["C", 0.6667, 0.3333, 0.4208], ["C", 0.8333, 0.6667, 0.4208], ["C", 0.8333, 0.1667, 0.4208], ["Si", 1.0, 0.5, 0.3794], ["Si", 0.1667, 0.8333, 0.3794], ["Si", 0.0, 0.0, 0.3794], ["Si", 0.1667, 0.3333, 0.3794], ["Si", 0.3333, 0.6667, 0.3794], ["Si", 0.3333, 0.1667, 0.3794], ["Si", 0.5, 0.5, 0.3794], ["Si", 0.6667, 0.8333, 0.3794], ["Si", 0.5, 1.0, 0.3794], ["Si", 0.6667, 0.3333, 0.3794], ["Si", 0.8333, 0.6667, 0.3794], ["Si", 0.8333, 0.1667, 0.3794], ["C", 0.1667, 0.6667, 0.3656], ["C", 0.3333, 0.0, 0.3656], ["C", 0.1667, 0.1667, 0.3656], ["C", 0.3333, 0.5, 0.3656], ["C", 0.5, 0.8333, 0.3656], ["C", 0.5, 0.3333, 0.3656], ["C", 0.6667, 0.6667, 0.3656], ["C", 0.8333, 0.0, 0.3656], ["C", 0.6667, 0.1667, 0.3656], ["C", 0.8333, 0.5, 0.3656], ["C", 0.0, 0.8333, 0.3656], ["C", 0.0, 0.3333, 0.3656], ["H", 0.1667, 0.6667, 0.3421], ["H", 0.3333, 0.0, 0.3421], ["H", 0.1667, 0.1667, 0.3421], ["H", 0.3333, 0.5, 0.3421], ["H", 0.5, 0.8333, 0.3421], ["H", 0.5, 0.3333, 0.3421], ["H", 0.6667, 0.6667, 0.3421], ["H", 0.8333, 0.0, 0.3421], ["H", 0.6667, 0.1667, 0.3421], ["H", 0.8333, 0.5, 0.3421], ["H", 0.0, 0.8333, 0.3421], ["H", 0.0, 0.3333, 0.3421], ["Si", 0.0046, 0.5031, 0.0008], ["Si", 0.164, 0.8318, 0.0006], ["Si", 0.0002, 0.0013, 0.0015], ["Si", 0.1655, 0.3289, 0.0017], ["Si", 0.3365, 0.6714, 1.0], ["Si", 0.3317, 0.1627, 0.9988], ["Si", 0.4988, 0.4977, 0.9993], ["Si", 0.6729, 0.8294, 0.9981], ["Si", 0.4973, 0.9972, 0.0009], ["Si", 0.6659, 0.3277, 0.0007], ["Si", 0.8279, 0.6585, 0.9993], ["Si", 0.8313, 0.1652, 0.9981], ["C", 0.1686, 0.668, 0.0144], ["C", 0.3318, 0.9984, 0.0142], ["C", 0.1678, 0.1652, 0.0149], ["C", 0.3324, 0.4991, 0.013], ["C", 0.5048, 0.8337, 0.0133], ["C", 0.4999, 0.3309, 0.0126], ["C", 0.6646, 0.6614, 0.0137], ["C", 0.834, 0.001, 0.0133], ["C", 0.6654, 0.1636, 0.014], ["C", 0.8335, 0.4961, 0.0134], ["C", 0.9949, 0.83, 0.0131], ["C", 0.9998, 0.3325, 0.0129], ["Si", 0.1675, 0.6672, 0.0552], ["Si", 0.333, 0.9999, 0.0551], ["Si", 0.167, 0.1662, 0.0555], ["Si", 0.3333, 0.5002, 0.0548], ["Si", 0.5013, 0.8335, 0.0546], ["Si", 0.4999, 0.3328, 0.0546], ["Si", 0.6661, 0.6657, 0.0547], ["Si", 0.8329, 0.0002, 0.0546], ["Si", 0.6665, 0.1658, 0.055], ["Si", 0.8331, 0.4993, 0.055], ["Si", 0.9985, 0.8324, 0.0548], ["Si", 0.9995, 0.3327, 0.0548], ["C", 0.1667, 0.5, 0.0688], ["C", 0.3333, 0.8333, 0.0688], ["C", 0.1667, 1.0, 0.0688], ["C", 0.3333, 0.3333, 0.0688], ["C", 0.5, 0.6667, 0.0688], ["C", 0.5, 0.1667, 0.0688], ["C", 0.6667, 0.5, 0.0688], ["C", 0.8333, 0.8333, 0.0688], ["C", 0.6667, 1.0, 0.0688], ["C", 0.8333, 0.3333, 0.0688], ["C", 0.0, 0.6667, 0.0688], ["C", 0.0, 0.1667, 0.0688], ["Si", 0.1667, 0.5, 0.1102], ["Si", 0.3333, 0.8333, 0.1102], ["Si", 0.1667, 1.0, 0.1102], ["Si", 0.3333, 0.3333, 0.1102], ["Si", 0.5, 0.6667, 0.1102], ["Si", 0.5, 0.1667, 0.1102], ["Si", 0.6667, 0.5, 0.1102], ["Si", 0.8333, 0.8333, 0.1102], ["Si", 0.6667, 1.0, 0.1102], ["Si", 0.8333, 0.3333, 0.1102], ["Si", 0.0, 0.6667, 0.1102], ["Si", 0.0, 0.1667, 0.1102], ["C", 0.1667, 0.6667, 0.124], ["C", 0.3333, 0.0, 0.124], ["C", 0.1667, 0.1667, 0.124], ["C", 0.3333, 0.5, 0.124], ["C", 0.5, 0.8333, 0.124], ["C", 0.5, 0.3333, 0.124], ["C", 0.6667, 0.6667, 0.124], ["C", 0.8333, 0.0, 0.124], ["C", 0.6667, 0.1667, 0.124], ["C", 0.8333, 0.5, 0.124], ["C", 0.0, 0.8333, 0.124], ["C", 0.0, 0.3333, 0.124], ["Si", 0.1667, 0.6667, 0.1653], ["Si", 0.3333, 0.0, 0.1653], ["Si", 0.1667, 0.1667, 0.1653], ["Si", 0.3333, 0.5, 0.1653], ["Si", 0.5, 0.8333, 0.1653], ["Si", 0.5, 0.3333, 0.1653], ["Si", 0.6667, 0.6667, 0.1653], ["Si", 0.8333, 0.0, 0.1653], ["Si", 0.6667, 0.1667, 0.1653], ["Si", 0.8333, 0.5, 0.1653], ["Si", 0.0, 0.8333, 0.1653], ["Si", 0.0, 0.3333, 0.1653], ["C", 1.0, 0.5, 0.179], ["C", 0.1667, 0.8333, 0.179], ["C", 0.0, 0.0, 0.179], ["C", 0.1667, 0.3333, 0.179], ["C", 0.3333, 0.6667, 0.179], ["C", 0.3333, 0.1667, 0.179], ["C", 0.5, 0.5, 0.179], ["C", 0.6667, 0.8333, 0.179], ["C", 0.5, 1.0, 0.179], ["C", 0.6667, 0.3333, 0.179], ["C", 0.8333, 0.6667, 0.179], ["C", 0.8333, 0.1667, 0.179], ["Si", 1.0, 0.5, 0.2204], ["Si", 0.1667, 0.8333, 0.2204], ["Si", 0.0, 0.0, 0.2204], ["Si", 0.1667, 0.3333, 0.2204], ["Si", 0.3333, 0.6667, 0.2204], ["Si", 0.3333, 0.1667, 0.2204], ["Si", 0.5, 0.5, 0.2204], ["Si", 0.6667, 0.8333, 0.2204], ["Si", 0.5, 1.0, 0.2204], ["Si", 0.6667, 0.3333, 0.2204], ["Si", 0.8333, 0.6667, 0.2204], ["Si", 0.8333, 0.1667, 0.2204], ["C", 0.1667, 0.6667, 0.2342], ["C", 0.3333, 0.0, 0.2342], ["C", 0.1667, 0.1667, 0.2342], ["C", 0.3333, 0.5, 0.2342], ["C", 0.5, 0.8333, 0.2342], ["C", 0.5, 0.3333, 0.2342], ["C", 0.6667, 0.6667, 0.2342], ["C", 0.8333, 0.0, 0.2342], ["C", 0.6667, 0.1667, 0.2342], ["C", 0.8333, 0.5, 0.2342], ["C", 0.0, 0.8333, 0.2342], ["C", 0.0, 0.3333, 0.2342], ["H", 0.1667, 0.6667, 0.2577], ["H", 0.3333, 0.0, 0.2577], ["H", 0.1667, 0.1667, 0.2577], ["H", 0.3333, 0.5, 0.2577], ["H", 0.5, 0.8333, 0.2577], ["H", 0.5, 0.3333, 0.2577], ["H", 0.6667, 0.6667, 0.2577], ["H", 0.8333, 0.0, 0.2577], ["H", 0.6667, 0.1667, 0.2577], ["H", 0.8333, 0.5, 0.2577], ["H", 0.0, 0.8333, 0.2577], ["H", 0.0, 0.3333, 0.2577], ["O", 0.8458, 0.4134, 0.9223], ["O", 0.6623, 0.1494, 0.9159], ["Y", 0.3148, 0.9659, 0.9363], ["Si", 0.1774, 0.5503, 0.6533], ["N", 0.0173, 0.1607, 0.7197], ["N", 0.7315, 0.4515, 0.7981], ["Y", 0.9154, 0.2518, 0.6814], ["Y", 0.4142, 0.0858, 0.8132], ["Y", 0.6454, 0.2137, 0.8725], ["Si", 0.9314, 0.8586, 0.6577], ["Si", 0.6649, 0.4582, 0.8323], ["O", 0.5446, 0.9983, 0.7533], ["Y", 0.4558, 0.1609, 0.7267], ["O", 0.4996, 0.8755, 0.6849], ["O", 0.8858, 0.2606, 0.8629], ["N", 0.6988, 0.8269, 0.9616], ["O", 0.6669, 0.3182, 0.9635], ["N", 0.1482, 0.1638, 0.9127], ["O", 0.1585, 0.8321, 0.9653], ["O", 0.7604, 0.6544, 0.8997], ["O", 0.4604, 0.7731, 0.8522], ["Y", 0.6214, 0.941, 0.9354], ["O", 0.7923, 0.4597, 0.8533], ["O", 0.5129, 0.3084, 0.8399], ["Si", 0.2332, 0.9838, 0.6569], ["Si", 0.0161, 0.2742, 0.7481], ["Si", 0.0376, 0.9546, 0.8325], ["O", 0.7581, 0.9147, 0.8987], ["O", 0.6765, 0.3603, 0.7403], ["N", 0.6306, 0.1781, 0.6858], ["O", 0.853, 0.4321, 0.6815], ["N", 0.3043, 0.1459, 0.6395], ["O", 0.1688, 0.3101, 0.9647], ["Y", 0.8626, 0.341, 0.8142], ["Y", 0.6107, 0.703, 0.875], ["Si", 0.3668, 0.7293, 0.6988], ["O", 0.4795, 0.4963, 0.6347], ["O", 0.3208, 0.6474, 0.6337], ["N", 0.9092, 0.2167, 0.778], ["Y", 0.6296, 0.6657, 0.6659], ["Y", 0.1156, 0.2517, 0.8085], ["Si", 0.1672, 0.1627, 0.949], ["N", 0.1092, 0.4599, 0.8179], ["O", 0.6494, 0.8236, 0.6354], ["O", 0.446, 0.7237, 0.7758], ["O", 0.4362, 0.5101, 0.8979], ["O", 0.85, 0.1802, 0.6372], ["N", 0.8408, 0.7001, 0.6399], ["Y", 0.2775, 0.6835, 0.8166], ["Y", 0.3986, 0.517, 0.745], ["O", 0.828, 0.8458, 0.6856], ["O", 0.0283, 0.9301, 0.8682], ["Y", 0.9567, 0.0992, 0.8795], ["O", 0.3505, 0.9987, 0.6821], ["O", 0.9738, 0.7917, 0.8199], ["O", 0.032, 0.6923, 0.9161], ["O", 0.9862, 0.9975, 0.6354], ["Y", 0.3142, 0.5098, 0.9379], ["Y", 0.8926, 0.5175, 0.7253], ["O", 0.2092, 0.651, 0.6823], ["Si", 0.6832, 0.347, 0.6707], ["O", 0.6492, 0.1312, 0.8176], ["O", 0.4323, 0.6189, 0.7], ["N", 0.8174, 0.1669, 0.9608], ["Y", 0.8, 0.7034, 0.7869], ["Y", 0.9659, 0.6957, 0.8706], ["Si", 0.1934, 0.205, 0.7329], ["O", 0.8163, 0.6388, 0.9634], ["O", 0.085, 0.9206, 0.6769], ["O", 0.3142, 0.8682, 0.7862], ["Y", 0.6348, 0.4708, 0.9311], ["Y", 0.1077, 0.4509, 0.8675], ["O", 0.0332, 0.5174, 0.6353], ["O", 0.4865, 0.9955, 0.9649], ["O", 0.4208, 0.0054, 0.8603], ["O", 0.6589, 0.608, 0.8351], ["Si", 0.0135, 0.5462, 0.9308], ["O", 0.0007, 0.3955, 0.7287], ["N", 0.3119, 0.1534, 0.9613], ["O", 0.1874, 0.848, 0.6345], ["O", 0.4096, 0.8484, 0.9059], ["O", 0.3205, 0.7582, 0.7311], ["O", 0.3447, 0.6807, 0.9644], ["O", 0.8028, 0.8828, 0.7647], ["O", 0.9119, 0.704, 0.7464], ["Si", 0.3648, 0.8347, 0.8712], ["O", 0.185, 0.0506, 0.7404], ["O", 0.5981, 0.4311, 0.6808], ["N", 0.191, 0.7139, 0.8602], ["O", 0.1674, 0.2879, 0.8565], ["O", 0.4639, 0.2321, 0.7744], ["Si", 0.4082, 0.8416, 0.7612], ["O", 0.1976, 0.0755, 0.8208], ["Y", 0.9502, 0.9124, 0.728], ["Y", 0.8686, 0.8268, 0.9357], ["Si", 0.5109, 0.0214, 0.6704], ["O", 0.9326, 0.0264, 0.827], ["O", 0.671, 0.3346, 0.6354], ["Si", 0.6108, 0.3884, 0.7705], ["O", 0.0186, 0.0224, 0.9646], ["O", 0.1236, 0.5015, 0.9151], ["O", 0.4892, 0.4912, 0.9631], ["O", 0.5296, 0.2921, 0.9005], ["O", 0.1569, 0.3932, 0.6626], ["O", 0.501, 0.0039, 0.6354], ["O", 0.0191, 0.5173, 0.9652], ["Si", 0.7573, 0.2595, 0.9424], ["Y", 0.3439, 0.338, 0.6684], ["N", 0.1925, 0.3216, 0.7603], ["Y", 0.3412, 0.28, 0.881], ["Y", 0.718, 0.0111, 0.7856], ["N", 0.353, 0.3039, 0.7154], ["O", 0.5793, 0.5231, 0.7653]]}, "definitions": "The barrier for holes is the channel's valence edge less the insulator's, and that for electrons is the insulator's conduction edge less the channel's. By our own rule, the glass's valence edge passes over one filled level for every 20 anions, which in oxides usually puts it 0.2 to 0.7 eV under the highest, and with nitrogen can put it further. Its conduction edge passes over up to as many empty levels that are spread over fewer than ten atoms.", "run_times": ["r²SCAN and HSE06 on the channel's crystal (8 atoms): 8 s on 16 vCPUs (Intel Xeon).", "melt, quench and vibrations of the glass with PET-MAD, 6 runs (107 atoms): 1,632 to 2,508 s each on 4 vCPUs (AMD EPYC).", "r²SCAN relaxation of the glass in the DFT code, 6 runs (107 atoms): 101 to 307 s each on 16 vCPUs (AMD EPYC, Intel Xeon).", "levels of the glass in the DFT code, once with HSE06 and twice with dielectric-dependent PBE0, 6 runs (107 atoms): 181 to 461 s each on 16 vCPUs (AMD EPYC, Intel Xeon).", "melt and quench of the insulator on the channel with PET-MAD, 10 runs (281 atoms): 1,162 to 1,492 s each on 16 vCPUs (AMD EPYC).", "r²SCAN relaxation of the stack in the DFT code, 10 runs (377 atoms): 168 to 832 s each on 16 vCPUs (AMD EPYC, Intel Xeon)."]}